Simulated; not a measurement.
{"formula": "ScSe2", "space_group": "C2/m", "property": "band gap under pressure", "method": {"name": "r²SCAN, from cells of slightly less and more volume with the shape and atoms relaxed, at 0 K", "program": "dft", "known_error": "In our tests of r²SCAN on nine mostly stiff crystals without moments, the gap's dE/d ln V was on average 1.0 eV from the measured one and its dE/dP 7 meV per GPa, though a soft crystal's error per GPa can be many times that."}, "caution": "Some of these results are doubtful; see the notes after them.", "values": {"gap_slope_with_pressure_meV_per_GPa": -43.7, "gap_slope_with_log_volume_eV": 1.8, "least_direct_gap_slope_with_log_volume_eV": 0.57, "hydrostatic_bulk_modulus_GPa": 41.2}, "structure": {"cell": {"a": 14.258, "b": 3.891, "c": 5.368, "beta": 99.61}, "sites": [["Sc", "4i", 0.1761, 0, 0.2168], ["Se", "4i", 0.1872, 0, 0.7228], ["Se", "4i", 0.459, 0, 0.7884]], "relaxed_in": "r²SCAN", "starting_structure": "a calculated one from the Alexandria database"}, "ground_state": {"method": "r²SCAN", "program": "dft", "energy_above_hull_meV_per_atom": 58, "band_gap_eV": 0.41, "magnetic_order": "none"}, "notes_on_the_results": {"notes": ["With 2% less and more volume (steps of 0.02 in ln V), and the shape and atoms relaxed, the pressure changes by +0.88 and −0.77 GPa, which is a bulk modulus of 41.2 GPa. Each 1% of volume changes a by 0.57%, b by 0.28% and c by 0.20%, and the angles too.", "The r²SCAN gap changes by −35 meV when squeezed and by +37 meV when stretched, so dE/d ln V is 1.80 eV and dE/dP is −43.7 meV per GPa.", "The least direct gap changes by −11 meV when squeezed and by +12 meV when stretched, so its dE/d ln V is 0.57 eV and its dE/dP is −13.9 meV per GPa.", "A slope of under 1 eV in the volume is within the method's error, so even its sign is unsure.", "The remaining notes are on the crystal's structure and ground state.", "In r²SCAN, a gap as narrow as this crystal's is often half the real one, or less."]}, "run_times": {"this_property": ["r²SCAN relaxation in a fixed cell, 7 runs (6 atoms, 288 k-points): from 7 s (1 step) to 17 s (5 steps) on 16 vCPUs (AMD EPYC), summing to 87 s.", "r²SCAN single point with band energies, 3 runs (6 atoms): from 10 s (196 k-points, bands at 63 k-points) to 10 s (162 k-points, bands at 58 k-points) on 4 vCPUs (AMD EPYC), summing to 30 s.", "Together these used 25 vCPU-minutes."]}}